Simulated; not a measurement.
{"formula": "KGeVTe3", "space_group": "P2_1/m", "property": "orbital make-up of the electronic states", "method": {"name": "r²SCAN+rVV10, with Löwdin's projections of the states", "program": "our DFT code", "known_error": "In our tests on 61 crystals, our DFT code and VASP agreed within 0.05 eV on a centre and 1 point on a share nine times in ten, but another choice of orbitals often changes a share by 10 to 60% of itself, and typically moves a centre by 0.1 eV, or by 0.3 for an early metal's d and 0.7 for a metal's p."}, "notes": ["Our DFT code projects the states on free atoms' orbitals, made orthogonal by Löwdin's method, and our own script averages over energy, so counts and shares are approximate.", "A shell's centre is the mean energy of the middle 80% of its filled states, over all its element's atoms, and its marks are the means around their 10% and 90% points. Its count includes its share of the bonds, so a formally empty shell has one too.", "Energies are from the valence-band top, and states are counted down to −17 eV. A shell may have gaps between its marks, so its centre is a mean and needn't be a level. Weight in a distant band can pull a mark far out, and the centre too.", "The shares of the highest filled and the lowest empty state are means over any states that are degenerate with them. Those within 0.3 eV can differ, since a flatter band nearby can outweigh that state.", "The rest of the states lies in shells that aren't named, such as most elements' outer s, or in no orbital, as between the atoms. Most metals' empty p shells aren't projected on, so their neighbours' counts and shares take in part of that weight.", "These states are calculated without spin–orbit coupling, which would split Te 5p.", "The remaining notes are on the crystal's structure and ground state.", "r²SCAN+rVV10 can choose the wrong magnetic order, or give one to a crystal that really has none."], "caution": "The crystal's structure or ground state is in some doubt; see the notes after the results.", "values": {"filled_shells": {"K 3p": {"electrons_per_atom": 6.0, "centre_eV": -14.86, "lower_mark_eV": -14.9, "upper_mark_eV": -14.8}, "Ge 4s": {"electrons_per_atom": 1.6, "centre_eV": -7.98, "lower_mark_eV": -12.3, "upper_mark_eV": -1.9}, "Ge 4p": {"electrons_per_atom": 2.4, "centre_eV": null, "lower_mark_eV": null, "upper_mark_eV": -1.2}, "V 3d": {"electrons_per_atom": 3.8, "centre_eV": -1.67, "lower_mark_eV": -3.7, "upper_mark_eV": -0.6}, "Te 5s": {"electrons_per_atom": 1.8, "centre_eV": -11.24, "lower_mark_eV": -12.3, "upper_mark_eV": -8.2}, "Te 5p": {"electrons_per_atom": 4.5, "centre_eV": -2.75, "lower_mark_eV": -4.8, "upper_mark_eV": -1.1}}, "shares_within_0.3_eV_of_the_valence_band_top_percent": {"Te 5p": 54, "V 3d": 17, "Ge 4p": 12, "Ge 4s": 12, "Te 5s": 1, "the rest": 4}, "shares_within_0.3_eV_of_the_conduction_band_bottom_percent": {"V 3d": 64, "Te 5p": 32, "Ge 4p": 1, "Te 5s": 1, "the rest": 3}, "shares_of_the_highest_filled_state_percent": {"Te 5p": 68, "Ge 4p": 13, "Ge 4s": 12, "Te 5s": 2, "V 3d": 1, "the rest": 4}, "shares_of_the_lowest_empty_state_percent": {"V 3d": 75, "Te 5p": 21, "Te 5s": 1, "the rest": 3}, "other_spins_edge_below_the_valence_band_top_eV": 0.02, "other_spins_edge_above_the_conduction_band_bottom_eV": 0.85, "top_and_bottom_have_opposite_spins": true}, "structure": {"cell": {"a": 8.862, "b": 4.054, "c": 11.078, "beta": 113.97}, "sites": [["K", "2e", 0.0668, 0.25, 0.2782], ["Ge", "2e", 0.4303, 0.25, 0.5483], ["V", "2e", 0.5239, 0.25, 0.1328], ["Te", "2e", 0.2789, 0.25, 0.8942], ["Te", "2e", 0.6486, 0.25, 0.7958], ["Te", "2e", 0.7583, 0.25, 0.411]], "relaxed_in": "r²SCAN+rVV10", "starting_structure": "a calculated one from the Alexandria database"}, "ground_state": {"method": "r²SCAN+rVV10", "program": "our DFT code", "energy_above_hull_meV_per_atom": 48, "magnetic_order": "ferromagnetic"}, "notes_on_the_results": {"notes": ["Part of Ge 4p lies far down, among the s bands, which pull its lower mark down to −10.9 eV, and can pull its centre too, which comes out at −4.10 eV, so neither is given as a value.", "The highest energy at which K 3p holds most of the states is −14.80 eV, and the next band begins 1.70 eV above that.", "The remaining notes are on the crystal's structure and ground state.", "Calculated moments can open a gap as narrow as this crystal's in one that is really a metal, as r²SCAN's do in TaSe₂, though a real gap may also be wider."]}, "run_times": {"this_property": ["Our DFT code, r²SCAN+rVV10 single point with density of states (12 atoms, 84 k-points, 588-point k-mesh for the density of states, spin-polarised): 2.3 min on 16 vCPUs (Intel Xeon)."]}}